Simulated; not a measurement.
{"material": "amorphous As₆Se₉₄", "family": "selector and phase-change alloys", "design": {"base": "Se", "second": "As", "second_percent": 6, "third": null, "third_percent": 0, "fourth": null, "fourth_percent": 0}, "nominal_atomic_percent": {"As": 6.0, "Se": 94.0}, "method": "One cell of this glass, which learned potentials quenched from the melt and DFT then relaxed. One cell's values scatter about the glass's. The melts were cooled under a load, which was chosen to bring six trial glasses near their measured densities. So fast a quench leaves more disorder than a real glass has, and the composition may really crystallise or unmix. VASP then calculated the cells in r²SCAN+rVV10 at one k-point, without spin. A cell counts as relaxed if no force is over 0.15 eV/Å. A learned potential proposes how the ions follow a strain or a field, and directions in which it slides are pinned. That can leave one cell's modulus a fifth too high. The moduli are Voigt's averages, an upper bound. Neighbours are counted within 0.4 Å of the sum of their covalent radii but not across four-membered rings, and their means are over the atoms. The mean bond length averages each kind of bond's median. The formation energy is from the elements' crystals and molecules, whose runs had their own cutoff and k-meshes, with no correction. The electrons' responses are plain r²SCAN's. The spectrum is of independent electrons on a finer mesh, with the empty bands raised by HSE06's shift. Tauc's line is fitted where α is 100,000 to 400,000 per cm. The index is at 1550 nm, from that spectrum alone. The index leaves out the defects' absorption, below the Tauc gap or under 0.25 eV in r²SCAN. A nearly gapless cell's index can be a fifth from the others'.", "check_against_measurements": {"summary": "Against measurements on chalcogenide films and glasses, this method's mean error, and its root-mean-square error in a change, were: density 3% low and 4% (32 cases, and 1 with no value); Young's modulus 14% low and 20% (32 cases); index 7% high and 11% (18 cases); dielectric constant κ 4% high and 24% (8 cases, and 2 with no value); Tauc gap 22% low and 29% (27 cases). Over amorphous materials of all sorts, they were 1% high and 2% for 50 bond lengths, and 1% high and 13% for 53 coordination numbers. Between like materials the Tauc gap did no better than predicting no change. There were too few cases to judge dielectric constant κ. No formation energy or thermal conductivity was compared.", "properties": {"density": {"bar": "met", "least_change_taken_as_resolved": "10%"}, "Young's modulus": {"bar": "missed, with an error in a change of 20%, against a bar of 13% and 44% for predicting no change", "least_change_taken_as_resolved": "22%"}, "refractive index": {"bar": "missed, with an error in a change of 11%, against a bar of 3.5% and 22% for predicting no change", "least_change_taken_as_resolved": "13%"}, "mean bond length": {"bar": "missed, with an error in a change of 2.7% among films, against a bar of 2% and 22% for predicting no change", "least_change_taken_as_resolved": "4%"}, "mean coordination number": {"bar": "missed, with an error in a change of 13% (15% among films), against a bar of 10% and 69% for predicting no change", "least_change_taken_as_resolved": "17%"}}, "failed": {"Tauc gap, between like materials": "an error in a change of 29%, against a bar of 9% and 24% for predicting no change"}}, "atoms_in_the_cell": {"As": 6, "Se": 94}, "density_g_per_cm3": 4.278, "youngs_modulus_gpa": 13.051, "mean_coordination": 2.06, "mean_bond_length_angstrom": 2.368, "formation_energy_ev_per_atom": 0.073, "static_dielectric_constant": 8.752, "refractive_index": 2.715, "tauc_gap_ev": 1.435, "bulk_modulus_gpa": 11.056, "shear_modulus_gpa": 5.007, "electronic_dielectric_constant": 7.297, "hse06_gap_between_levels_at_gamma_ev": 1.485, "failures": [], "structure_from_the_learned_potential": {"cubic_cell_side_angstrom": 14.54, "positions_angstrom": {"As": [[4.507, 13.439, 7.52], [2.139, 2.907, 13.645], [13.364, 13.391, 10.603], [4.474, 7.907, 4.06], [1.967, 0.364, 11.446], [12.733, 7.235, 14.054]], "Se": [[8.322, 2.053, 11.523], [5.824, 8.662, 11.212], [9.766, 13.45, 9.565], [13.229, 11.252, 11.747], [2.624, 8.866, 9.104], [9.308, 8.912, 13.25], [9.899, 9.56, 5.63], [14.3, 13.822, 3.838], [2.82, 4.015, 7.389], [6.233, 6.269, 3.605], [8.483, 2.792, 13.766], [9.151, 3.522, 4.251], [11.414, 7.348, 2.941], [9.453, 10.722, 11.756], [2.609, 3.664, 1.336], [11.238, 14.481, 11.118], [6.333, 0.816, 11.378], [4.412, 3.501, 13.115], [6.08, 13.73, 5.709], [7.301, 3.727, 8.693], [7.338, 5.83, 12.802], [11.553, 0.297, 6.51], [11.077, 5.329, 1.786], [5.743, 2.189, 1.882], [1.923, 13.499, 9.605], [14.274, 14.5, 12.492], [0.546, 12.525, 1.986], [2.621, 6.714, 3.076], [10.663, 7.623, 8.467], [6.897, 7.163, 0.102], [1.274, 9.157, 0.682], [8.882, 4.579, 2.185], [5.616, 6.312, 11.242], [2.598, 1.863, 8.129], [14.352, 6.33, 5.166], [11.419, 10.361, 4.061], [2.492, 10.16, 11.017], [7.822, 12.343, 12.327], [1.259, 6.935, 9.371], [13.889, 2.225, 1.477], [0.62, 1.366, 3.456], [10.287, 0.011, 4.437], [9.222, 2.594, 7.946], [4.058, 7.271, 6.357], [10.152, 1.539, 0.256], [12.48, 6.927, 11.674], [7.388, 9.588, 2.618], [2.437, 12.957, 6.319], [0.101, 8.531, 13.313], [11.323, 9.851, 8.887], [13.12, 11.327, 5.398], [2.906, 5.27, 9.446], [0.19, 3.82, 11.029], [5.093, 11.106, 7.734], [12.354, 3.595, 13.944], [12.082, 6.755, 5.152], [12.552, 2.985, 11.777], [6.57, 11.226, 1.15], [13.87, 3.044, 6.842], [13.156, 11.416, 1.337], [6.0, 11.745, 10.967], [2.991, 7.519, 0.903], [8.398, 11.355, 5.742], [10.686, 5.487, 11.353], [12.605, 4.338, 8.401], [4.493, 2.024, 3.892], [4.017, 9.186, 12.597], [8.961, 14.439, 1.555], [7.108, 11.448, 8.838], [11.968, 12.952, 14.472], [0.833, 8.482, 4.933], [5.634, 0.146, 0.808], [3.265, 13.346, 12.825], [3.011, 11.292, 4.821], [10.629, 4.338, 7.177], [9.219, 6.949, 10.148], [6.637, 4.585, 6.584], [6.0, 1.52, 5.604], [4.234, 11.09, 1.428], [3.276, 0.016, 0.289], [5.581, 5.667, 1.452], [0.395, 4.244, 1.92], [0.188, 1.275, 8.043], [13.49, 9.969, 9.828], [1.03, 4.941, 12.845], [3.612, 12.721, 2.96], [11.139, 12.907, 7.725], [4.747, 2.503, 11.02], [9.752, 12.482, 0.452], [6.346, 6.893, 6.88], [6.561, 10.292, 4.675], [14.214, 9.649, 6.603], [11.136, 9.028, 0.182], [10.992, 2.101, 3.786]]}}, "structure_relaxed_by_dft": {"cubic_cell_side_angstrom": 14.511, "positions_angstrom": {"As": [[4.744, 13.459, 7.376], [2.057, 2.849, 13.547], [13.047, 13.402, 10.453], [4.439, 7.96, 3.979], [2.051, 0.343, 11.167], [12.782, 7.373, 14.058]], "Se": [[8.298, 2.155, 11.451], [5.772, 8.68, 11.202], [9.464, 13.382, 9.529], [13.143, 11.362, 11.775], [2.61, 8.973, 9.143], [9.317, 8.858, 13.268], [10.05, 9.216, 5.593], [14.219, 13.899, 4.154], [2.594, 4.101, 7.227], [6.198, 6.255, 3.672], [8.449, 2.829, 13.712], [9.005, 3.762, 4.245], [11.733, 7.054, 2.909], [9.373, 10.694, 11.805], [2.616, 3.552, 1.272], [10.933, 14.399, 11.122], [6.434, 0.726, 11.282], [4.315, 3.373, 12.866], [6.312, 13.606, 5.55], [7.073, 3.76, 8.667], [7.205, 5.751, 12.766], [11.36, 0.258, 6.526], [11.256, 5.062, 1.734], [5.821, 2.126, 1.622], [1.861, 13.411, 9.424], [14.048, 0.247, 12.206], [0.535, 12.772, 2.182], [2.597, 6.728, 3.025], [10.554, 7.627, 8.595], [7.002, 7.052, 0.159], [1.378, 9.238, 0.634], [8.967, 4.741, 2.104], [5.403, 6.34, 11.337], [2.46, 1.954, 7.988], [0.029, 6.353, 5.478], [11.507, 10.166, 4.041], [2.471, 10.21, 11.082], [7.756, 12.327, 12.419], [1.315, 6.986, 9.464], [13.819, 2.307, 2.067], [0.585, 1.506, 3.942], [10.121, 0.061, 4.427], [9.001, 2.648, 7.902], [4.023, 7.448, 6.323], [10.056, 1.466, 0.206], [12.416, 7.008, 11.719], [7.484, 9.465, 2.581], [2.645, 13.03, 6.194], [0.135, 8.697, 13.249], [11.166, 9.834, 9.112], [13.026, 11.314, 5.436], [2.983, 5.35, 9.255], [0.565, 3.771, 10.807], [5.162, 11.096, 7.692], [12.462, 3.419, 13.51], [12.238, 6.461, 5.138], [12.947, 2.492, 11.554], [6.773, 11.201, 1.176], [13.624, 3.104, 6.909], [13.226, 11.599, 1.392], [6.022, 11.738, 10.93], [2.977, 7.471, 0.824], [8.533, 10.992, 5.841], [10.64, 5.476, 11.543], [12.415, 4.384, 8.55], [4.746, 1.968, 3.731], [4.041, 9.275, 12.655], [8.822, 14.426, 1.51], [7.183, 11.291, 8.841], [11.912, 13.017, 14.492], [0.857, 8.527, 5.04], [5.571, 0.073, 0.563], [2.928, 13.265, 12.794], [3.167, 11.228, 4.826], [10.457, 4.404, 7.272], [9.163, 6.866, 10.32], [6.301, 4.611, 6.597], [6.408, 1.411, 5.291], [4.397, 11.11, 1.256], [3.177, 0.069, 0.209], [5.659, 5.558, 1.535], [0.465, 4.302, 1.911], [0.045, 1.322, 8.043], [13.418, 9.983, 9.908], [0.978, 4.911, 12.74], [3.765, 12.586, 2.917], [10.901, 12.828, 7.737], [4.669, 2.213, 10.843], [9.715, 12.442, 0.508], [6.26, 6.953, 6.894], [6.647, 10.115, 4.664], [14.241, 9.771, 6.702], [11.092, 9.06, 0.276], [10.778, 2.196, 3.861]]}}, "run_times": ["melt and quench on a learned NEP in LAMMPS, and an anneal on PET-MAD-S 1.6, 6 runs (100 atoms): 1,048 to 1,594 s each on 4 vCPUs (AMD EPYC).", "r²SCAN+rVV10 relaxation in VASP, 6 runs (100 atoms): 586 to 2,111 s each on 16 vCPUs (AMD EPYC, Intel Xeon).", "r²SCAN response to a field in VASP, 4 runs (100 atoms): 2,051 to 4,631 s each on 16 vCPUs (AMD EPYC).", "r²SCAN+rVV10 force constants in VASP, 4 runs (100 atoms): 501 to 1,090 s each on 16 vCPUs (AMD EPYC, Intel Xeon).", "r²SCAN+rVV10 elastic constants in VASP, 6 runs (100 atoms): 676 to 1,736 s each on 16 vCPUs (AMD EPYC, Intel Xeon).", "HSE06 levels in VASP, 4 runs (100 atoms): 223 to 815 s each on 16 vCPUs (AMD EPYC).", "r²SCAN optical spectrum in VASP, 4 runs (100 atoms): 659 to 745 s each on 16 vCPUs (AMD EPYC)."]}